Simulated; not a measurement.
{"formula": "C14H14N8S4", "space_group": "P2_1/c", "property": "spin–orbit splittings at the band edges", "method": {"name": "r²SCAN with spin–orbit coupling", "program": "dft", "known_error": "In our tests on 11 semiconductors with no atom heavier than tellurium, r²SCAN's split-off energies were typically 5% under the measured ones (in Carrier and Wei, arXiv:cond-mat/0403409), while its gaps are usually too narrow, and its spin splittings have had only one test against measurement (Sakano et al., arXiv:1205.3005)."}, "notes": ["The bands, and so the gap, were made self-consistent with spin–orbit coupling, with no atom moved.", "The crystal has an inversion, which with time reversal keeps every level twofold, so no band's spins are split.", "Coordinates of k are in the reciprocal axes of the conventional cell.", "The remaining notes are on the crystal's structure and ground state.", "In a crystal of molecules, the gap in r²SCAN+rVV10 was typically 35 to 45% narrower than by G₀W₀ in our tests."], "structure": {"cell": {"a": 6.992, "b": 7.731, "c": 16.654, "beta": 104.21}, "sites": [["C", "4e", 0.0264, 0.0678, 0.1244], ["C", "4e", 0.0884, 0.5353, 0.9891], ["C", "4e", 0.1414, 0.0194, 0.4178], ["C", "4e", 0.2095, 0.66, 0.0377], ["C", "4e", 0.2555, 0.2109, 0.7003], ["C", "4e", 0.3051, 0.5511, 0.8974], ["C", "4e", 0.3693, 0.7246, 0.0121], ["H", "4e", 0.0558, 0.1155, 0.3775], ["H", "4e", 0.1443, 0.0809, 0.9642], ["H", "4e", 0.1827, 0.7091, 0.0948], ["H", "4e", 0.223, 0.0599, 0.8714], ["H", "4e", 0.3486, 0.5107, 0.8419], ["H", "4e", 0.3996, 0.228, 0.6016], ["H", "4e", 0.4622, 0.6772, 0.549], ["N", "4e", 0.1143, 0.0514, 0.9024], ["N", "4e", 0.1602, 0.1101, 0.085], ["N", "4e", 0.2837, 0.233, 0.1284], ["N", "4e", 0.4175, 0.6725, 0.943], ["S", "4e", 0.0503, 0.1792, 0.218], ["S", "4e", 0.3875, 0.0607, 0.763]], "relaxed_in": "r²SCAN+rVV10", "starting_structure": "a measured one from the Crystallography Open Database"}, "values": {"r²SCAN_gap_without_the_coupling_eV": 2.18, "r²SCAN_gap_with_the_coupling_eV": 2.18, "valence_top_at": "near k = (0.17, 0, 0)", "conduction_bottom_at": "near k = (0.21, 0, −0.54)", "valence_spin_splitting_meV": 0, "valence_spin_splitting_coefficient_α_eV_Å": 0, "conduction_spin_splitting_meV": 0, "conduction_spin_splitting_coefficient_α_eV_Å": 0}, "ground_state": {"method": "r²SCAN+rVV10", "program": "dft", "energy_above_hull_meV_per_atom": 209, "magnetic_order": "none"}, "notes_on_the_results": {"notes": ["Without the coupling, neither edge is a threefold level that lies clear of the other bands, so no split-off energy is given.", "The remaining notes are on the crystal's structure and ground state.", "Its volume ends 8% smaller than in the measured structure from which it began. The calculation leaves out thermal and zero-point expansion."]}, "run_times": {"this_property": ["r²SCAN single point, 2 runs (80 atoms): 9 s (12 k-points) and 16 s (48 k-points) on 16 vCPUs (Intel Xeon).", "r²SCAN single point with band energies, 2 runs (80 atoms, 12 k-points): 19 s (bands at 28 k-points) and 32 s (bands at 41 k-points) on 16 vCPUs (Intel Xeon).", "r²SCAN+SOC single point with band energies (80 atoms, 12 k-points, with a search for the band edges over many further k-points): 63 s on 16 vCPUs (Intel Xeon).", "Together these used 37 vCPU-minutes."]}}